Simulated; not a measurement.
{"formula": "SiAs", "space_group": "C2/m", "property": "Bader charges", "method": {"name": "r²SCAN+rVV10, with Bader's analysis of the density", "program": "our DFT code", "known_error": "In our tests on over 100 crystals, our DFT code's and VASP's mean charges of an element differed by 0.01 e in the median, and by about 0.3 e at most, in perchlorates, where our DFT code's match a calculation with all the electrons."}, "notes": ["Sites are numbered by element in the order of the structure's list, and are given only where an element's atoms differ by 0.05 e or more.", "A Bader charge is not an oxidation state: in a salt it's usually smaller, and in an alloy it also counts how the atoms share the space.", "Our own script averages the atoms' charges, and gives any maximum of the density on a bond between two like atoms of a non-metal or metalloid to those atoms.", "The remaining notes are on the crystal's structure and ground state.", "The gap in r²SCAN+rVV10 is typically 20 to 30% too narrow, by our tests."], "values": {"mean_charges_e": {"Si": 0.83, "As": -0.83}, "charges_of_unlike_sites_e": {"Si1": 0.76, "Si2": 0.86, "Si3": 0.86}, "mean_basin_volumes_Å3": {"Si": 15.2, "As": 30.5}}, "structure": {"cell": {"a": 16.239, "b": 3.67, "c": 9.635, "beta": 107.09}, "sites": [["Si", "4i", 0.0665, 0, 0.0901], ["Si", "4i", 0.2629, 0, 0.7063], ["Si", "4i", 0.368, 0, 0.5854], ["As", "4i", 0.0384, 0, 0.3218], ["As", "4i", 0.3342, 0, 0.3284], ["As", "4i", 0.3496, 0, 0.9523]], "relaxed_in": "r²SCAN+rVV10", "starting_structure": "a calculated one from the Open Quantum Materials Database"}, "ground_state": {"method": "r²SCAN+rVV10", "program": "our DFT code", "energy_above_hull_meV_per_atom": 0, "magnetic_order": "none"}, "run_times": {"this_property": ["Our DFT code, r²SCAN+rVV10 single point with Bader charges (12 atoms, 144 k-points): 14 s on 16 vCPUs (AMD EPYC)."]}}